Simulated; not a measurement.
{"formula": "K2LaPuO4", "space_group": "P2/m", "property": "magnetic ordering temperature, exchange couplings and magnons", "method": {"name": "r²SCAN+U (U = 1 eV on Pu) fit to collinear orders' energies, with a classical Monte Carlo", "program": "The DFT code and UppASD 6.0.2", "known_error": "Our tests had too few crystals with such spins to give its error."}, "notes": ["The couplings are from the energies of collinear orders, with the relaxed crystal held. 16 runs were made, in cells of up to 32 atoms. The k-meshes have 18 to 48 points.", "The Curie–Weiss temperature is much rougher than an ordering temperature, and can have the wrong sign where couplings compete.", "With the same couplings, quantum spins S would have mean-field and Curie–Weiss temperatures (S + 1)/S times as large as these classical ones.", "With a U the couplings and magnons may still be too strong. Classical spins order too low, which can hide that in the temperature.", "The remaining notes are on the crystal's structure and ground state.", "With spin–orbit coupling a gap in r²SCAN+U is usually too narrow, so it needn't be nearer the real one than the gap without.", "r²SCAN+U can choose the wrong magnetic order, or give one to a crystal that really has none."], "caution": "Some of these results are doubtful; see the notes after them.", "structure": {"cell": {"a": 6.359, "b": 3.654, "c": 6.569, "beta": 109.08}, "sites": [["K", "1a", 0, 0, 0], ["K", "1e", 0.5, 0.5, 0], ["La", "1f", 0, 0.5, 0.5], ["Pu", "1g", 0.5, 0, 0.5], ["O", "2m", 0.2363, 0, 0.6935], ["O", "2n", 0.2753, 0.5, 0.3091]], "relaxed_in": "r²SCAN+U (U = 1 eV on Pu)", "starting_structure": "a calculated one from the Alexandria database"}, "values": {"neel_temperature_K": null}, "ground_state": {"method": "r²SCAN+U", "program": "dft", "energy_above_hull_meV_per_atom": 2, "magnetic_order": "antiferromagnetic"}, "notes_on_the_results": {"notes": ["Because of the f moments of Pu, none of the figures below is given as a value.", "They are fitted to E = −Σ J e·e over pairs of unit vectors, so a positive J favours parallel spins. There are 5 couplings, out to 7.3 Å, which take in those of longer bonds. The fit misses the energies by 0.01 meV per spin, where those energies span 2.1 meV per spin. The spins are Pu 5.0 μB, by the orders' net moments. Spin–orbit coupling is left out, and the functional describes the f moments of Pu badly, so what follows may be far from the truth.", "The chief couplings in meV, each with the first atom's number of such neighbours and how their spins lie: Pu–Pu +0.71 (2 at 3.65 Å, parallel), −0.31 (2 at 6.36 Å, opposed), −0.01 (2 at 6.57 Å, opposed), +0.07 (2 at 7.31 Å, parallel), −0.02 (4 at 7.33 Å, opposed).", "All of one atom's couplings add up to: Pu +2.29 meV. In such a sum each counts as positive where it favours this order. In the model, parallel spins lie 0.73 meV per spin above this order, with the structure held.", "In the model this order is stable against every small turn, so no spiral, canting or other order lies lower.", "In a classical Monte Carlo (UppASD) it orders at 4.7 K, against 8.8 K in mean field. In one direction its order has next to no stiffness, since its layers or chains are hardly coupled or since couplings cancel, and a lone layer or chain of such spins never quite orders. So the Monte Carlo's figure is only an estimate: the temperature at which the order spreads across the finite sample that was simulated, or across one of its layers. Whether and where the real crystal orders would depend on its anisotropy and on quantum fluctuations, which are left out. The Curie–Weiss temperature is +3.2 K for these classical spins.", "Magnons, by UppASD's linear spin-wave theory without anisotropy: their band is 1.4 meV wide, and long waves travel at 0.28 km/s in the fastest direction and 0.05 in the slowest.", "The remaining notes are on the crystal's structure and ground state.", "The ground state's moments on plutonium are the spins alone, without the orbital moments that spin–orbit coupling brings. The real moments on plutonium, and their order, may be quite different, or they may vanish."]}, "run_times": {"this_property": ["r²SCAN+U single point, 12 runs (16 atoms, spin-polarised): from 31 s (30 k-points) to 75 s (48 k-points) on 4 vCPUs (Intel Xeon), summing to 10 min.", "r²SCAN+U single point, 4 runs (32 atoms, spin-polarised): from 30 s to 63 s (both of those: 24 k-points) on 16 vCPUs (Intel Xeon), summing to 3.0 min.", "UppASD, classical Heisenberg Monte Carlo temperature scan with the model's ground state and spin waves (2 spins and 12 couplings per cell, supercells of some thousands of spins): 28 s on 16 vCPUs (AMD EPYC).", "Together these used 95 vCPU-minutes."]}}